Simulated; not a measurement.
{"formula": "Ta2CoP", "space_group": "P2_1/m", "property": "electric field gradients and quadrupole couplings", "method": {"name": "r²SCAN", "program": "dft", "known_error": "In our tests on 74 crystals, none a known magnet or with a U, 83 quadrupole couplings lay typically 10% from the measured ones, but small ones can be far off, and in four salts with nearly degenerate d orbitals Fe's Mössbauer splittings were mostly 1.6 to 3 times too large."}, "notes": ["The gradients are for atoms at rest. Vzz is the tensor's principal value of largest size. A coupling is the size of eQVzz/h, for the isotope's tabulated quadrupole moment Q (Stone, IAEA, INDC(NDS)-0833, 2021). A site's number counts its element's sites in the structure's order.", "Spin–orbit coupling is left out, which can move the gradients at and beside Ta. In our tests it moved some heavy elements' by next to nothing, and Bi's in Bi₂Se₃ by over half.", "The gradients are those of the magnetic state, whose order, uneven filling of the orbitals or slight distortion can give a site a gradient or an asymmetry that the structure's symmetry forbids. Where it makes a site's atoms differ, the largest is given. An NQR line leaves out the hyperfine field of that order, which would split it.", "The remaining notes are on the crystal's structure and ground state.", "r²SCAN puts the magnetic metals Cr, Fe and Co too low in energy beside many of their compounds, so one that has been made can seem unstable, most of all where that element is among its competing phases."], "caution": "Some of these results are doubtful; see the notes after them.", "values": {"sites": {"Ta1": {"Vzz_1e21_V_per_m2": -3.81, "asymmetry": 0.83, "isotope": "181Ta", "quadrupole_coupling_size_MHz": 292, "highest_NQR_line_MHz": 58.0}, "Ta2": {"Vzz_1e21_V_per_m2": -12.1, "asymmetry": 0.24, "isotope": "181Ta", "quadrupole_coupling_size_MHz": 929, "highest_NQR_line_MHz": 198}, "Co": {"Vzz_1e21_V_per_m2": -3.53, "asymmetry": 0.83, "Vzz_axis": "at 84° to its shortest bond (to P)", "isotope": "59Co", "quadrupole_coupling_size_MHz": 35.8, "highest_NQR_line_MHz": 7.11}, "P": {"Vzz_1e21_V_per_m2": -0.9, "asymmetry": 0.42}}}, "structure": {"cell": {"a": 4.935, "b": 3.489, "c": 7.046, "beta": 110.25}, "sites": [["Ta", "2e", 0.2248, 0.25, 0.4257], ["Ta", "2e", 0.7273, 0.25, 0.9258], ["Co", "2e", 0.1456, 0.25, 0.7921], ["P", "2e", 0.6425, 0.25, 0.2869]], "relaxed_in": "r²SCAN", "starting_structure": "a calculated one, made by putting other elements into a structure from the Materials Project or the Crystallography Open Database and relaxing it with the learned potential PET-OMat"}, "ground_state": {"method": "r²SCAN", "program": "dft", "energy_above_hull_meV_per_atom": 21, "magnetic_order": "ferromagnetic", "kind_of_order_is_decided_in_this_method": false}, "notes_on_the_results": {"notes": ["By Löwdin's projections, Co's d orbitals hold 7.91 electrons, and dxy + dx²−y² − (dxz + dyz)/2 − dz² is −0.10, with z along the axis of Vzz. These counts move charge from anions to cations, so they compare only between sites with like neighbours, and to about 0.03 electron. A positive imbalance makes Vzz more positive, but uneven p orbitals, which aren't counted, often outweigh it.", "At Ta1, Ta2 and P, a coarser mesh of k-points may change the gradient by up to a quarter, or by 0.04 × 10²¹ V/m² where it is small.", "Where the asymmetry is near 1, Vzz's sign and axis say little.", "The remaining notes are on the crystal's structure and ground state.", "The magnetic order is undecided, since the lowest states are too close to rank with confidence. DFT often gives a metal weak moments that the real one lacks, so this one's may not be real."]}, "run_times": {"this_property": ["r²SCAN single point with electric field gradients, 2 runs (8 atoms, spin-polarised): 84 s (1,584 k-points) and 3.6 min (3,528 k-points) on 16 vCPUs (AMD EPYC).", "r²SCAN single point (8 atoms, 768 k-points, spin-polarised): 55 s on 16 vCPUs (AMD EPYC).", "Together these used 94 vCPU-minutes."]}}